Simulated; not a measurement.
{"formula": "LaPdZn", "space_group": "Pnma", "property": "orbital make-up of the electronic states", "method": {"name": "r²SCAN, with Löwdin's projections of the states", "program": "our DFT code", "known_error": "In our tests on 61 crystals, our DFT code and VASP agreed within 0.05 eV on a centre and 1 point on a share nine times in ten, but another choice of orbitals often changes a share by 10 to 60% of itself, and typically moves a centre by 0.1 eV, or by 0.3 for an early metal's d and 0.7 for a metal's p."}, "notes": ["Our DFT code projects the states on free atoms' orbitals, made orthogonal by Löwdin's method, and our own script averages over energy, so counts and shares are approximate.", "A shell's centre is the mean energy of the middle 80% of its filled states, over all its element's atoms, and its marks are the means around their 10% and 90% points. Its count includes its share of the bonds, so a formally empty shell has one too.", "In our tests against measurement (in arXiv:1505.05245 and arXiv:2007.11150), r²SCAN put the d states of Zn and Cd 1.6 to 3.2 eV too high.", "Energies are from the Fermi level, and states are counted down to −12 eV, or −17 for La 5d and Zn 3d. A shell may have gaps between its marks, so its centre is a mean and needn't be a level. Weight in a distant band can pull a mark far out, and the centre too.", "Densities of states are of both spins, and are converged to about 5%, except beside narrow peaks and in dips. Those at the Fermi level are averaged over about 0.1 eV, so beside a steep edge they take in its tail.", "The rest of the states lies in shells that aren't named, such as most elements' outer s, or in no orbital, as between the atoms. Most metals' empty p shells aren't projected on, so their neighbours' counts and shares take in part of that weight.", "The d shell of La is wide enough to take in part of the neighbours' states, so its weight in the filled states and at the Fermi level can be too high.", "The f shell of La is empty in the free atom, so its count is mixed in from other states, and its weight in the filled states and at the Fermi level depends much on the projection."], "caution": "The crystal's structure or ground state is in some doubt; see the notes after the results.", "values": {"filled_shells": {"La 5d": {"electrons_per_atom": 2.4, "centre_eV": -2.2, "lower_mark_eV": -5.1, "upper_mark_eV": -0.2}, "La 4f": {"electrons_per_atom": 0.2, "centre_eV": -1.86, "lower_mark_eV": -4.3, "upper_mark_eV": -0.1}, "Pd 4d": {"electrons_per_atom": 9.3, "centre_eV": -3.31, "lower_mark_eV": -4.2, "upper_mark_eV": -2.6}, "Zn 3d": {"electrons_per_atom": 9.9, "centre_eV": -7.25, "lower_mark_eV": -7.3, "upper_mark_eV": -7.1}}, "states_at_the_fermi_level_per_eV_per_atom": 0.75, "mean_states_per_eV_per_atom_in_ranges_from_the_fermi_level": {"−1.5 to 0 eV": 0.44, "−0.3 to 0 eV": 0.75, "0 to 0.3 eV": 0.61, "0 to 1.5 eV": 0.77}, "shares_at_the_fermi_level_percent": {"La 5d": 54, "Pd 4d": 6, "La 4f": 6, "the rest": 32}, "states_at_the_fermi_level_per_eV_per_atom_of_its_element": {"La 5d": 1.22, "La 4f": 0.14, "Pd 4d": 0.14, "Zn 3d": 0.008}}, "structure": {"cell": {"a": 7.164, "b": 4.491, "c": 8.025}, "sites": [["La", "4c", 0.0323, 0.25, 0.1946], ["Pd", "4c", 0.2755, 0.25, 0.8964], ["Zn", "4c", 0.1553, 0.25, 0.5715]], "relaxed_in": "r²SCAN", "starting_structure": "a calculated one from the Materials Project"}, "ground_state": {"method": "r²SCAN", "program": "our DFT code", "energy_above_hull_meV_per_atom": 0, "magnetic_order": "none"}, "notes_on_the_results": {"notes": ["Within 1.5 eV of the Fermi level the density of states, per eV and atom and averaged over about 0.1 eV, is highest (1.14) at +1.10 eV. Within 1.5 eV of the Fermi level it is lowest (0.26) at −1.15 eV.", "The remaining notes are on the crystal's structure and ground state.", "Learned potentials relaxed some other structures of this formula and put them higher, and DFT didn't calculate them, so one may still be lower."]}, "run_times": {"this_property": ["Our DFT code, r²SCAN single point with density of states (12 atoms, 200 k-points, 1,080-point k-mesh for the density of states): 20 s on 16 vCPUs (AMD EPYC)."]}}